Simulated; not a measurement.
{"formula": "Cs2Li2VTe4", "space_group": "C222", "property": "plasma frequency and Fermi velocity", "method": {"name": "r²SCAN+rVV10", "program": "The DFT code and BoltzTraP2 26.3.1", "known_error": "In our tests on 28 metals, its plasma frequencies missed the measured ones by 13% in the median and were mostly too high, most of all in the magnets Fe and FeSn, at 1.7 and 2.6 times the measured."}, "notes": ["BoltzTraP2 interpolated the bands from 308 irreducible k-points. The sums over the Fermi surface are at 300 K, without spin–orbit coupling. The plasma frequency is Drude's, unscreened. All electrons are taken to have one mean free path λ, which isn't calculated. Correlations that make electrons heavier are left out.", "These are the figures of the magnetic order that is given, and can change much with that order.", "The remaining notes are on the crystal's structure and ground state.", "r²SCAN+rVV10 can give a metal moments that are too large, or that the real one lacks, and can choose the wrong order."], "caution": "Some of these results are doubtful; see the notes after them.", "structure": {"cell": {"a": 6.617, "b": 14.596, "c": 6.586}, "sites": [["Cs", "4k", 0.25, 0.25, 0.2676], ["Li", "2a", 0, 0, 0], ["Li", "2c", 0.5, 0, 0.5], ["V", "2b", 0, 0.5, 0], ["Te", "8l", 0.2279, 0.4003, 0.7743]], "relaxed_in": "r²SCAN+rVV10", "starting_structure": "a calculated one, made by putting other elements into a structure from the Materials Project or the Crystallography Open Database and relaxing it with the learned potential PET-OMat"}, "values": {"plasma_frequency_eV": 0.68, "rms_fermi_velocity_1e5_m_per_s": 1.92, "resistivity_times_mean_free_path_1e-16_ohm_m2": 206, "lowest_plasma_frequency_eV": 0.42, "highest_plasma_frequency_eV": 0.82, "resistivity_times_mean_free_path_along_best_axis_1e-16_ohm_m2": 144, "resistivity_times_mean_free_path_along_worst_axis_1e-16_ohm_m2": 528, "spin_polarisation_of_current_percent": 100}, "ground_state": {"method": "r²SCAN+rVV10", "program": "dft", "energy_above_hull_meV_per_atom": 8, "magnetic_order": "ferromagnetic", "kind_of_order_is_decided_in_this_method": false}, "notes_on_the_results": {"notes": ["The plasma frequency is 0.82 eV along a, 0.73 along c and 0.42 along b, with a root mean square of 0.68.", "The resistivity times λ is 144 × 10⁻¹⁶ Ω m² along a, 173 along c and 528 along b, with a harmonic mean of 206.", "The mean plasma frequency is 0.68 eV for the majority spin and 0.00 eV for the minority spin, which add in squares. In these sums the two spins have 0.17 and 0.00 states per eV and atom. With one relaxation time, the current's spin polarisation is 100%, in favour of the majority spin.", "In this method it has few carriers, whose number rests on a slight overlap of the bands, so these figures are only rough.", "The remaining notes are on the crystal's structure and ground state.", "The magnetic order is undecided, since the lowest states are too close to rank with confidence."]}, "run_times": {"this_property": ["r²SCAN+rVV10 single point with band energies, 5 runs (9 atoms, 288 k-points, spin-polarised): from 39 s to 1.7 min (both of those: bands at 320 k-points) on 16 vCPUs, summing to 5.3 min.", "BoltzTraP2, band interpolation and Boltzmann transport, 3 runs (9 atoms, 3 bands): from 2 s (58 irreducible k-points) to 2 s (308 irreducible k-points) on 4 vCPUs (Intel Xeon), summing to 6 s.", "Together these used 85 vCPU-minutes."]}}